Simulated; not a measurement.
{"formula": "Cu2BeSiSe4", "space_group": "I-42m", "property": "surface energy and band edges", "of": {"face": "(0 0 1)", "termination": "half a plane of Cu, with 2 Se at 1.47 Å beneath it as cut"}, "method": {"name": "r²SCAN on a slab, with HSE06 for the band edges that are marked so", "program": "dft", "known_error": "In our tests on ten faces, ionisation energies were on average 0.4 eV off in HSE06 and 0.8 in r²SCAN, and up to 1.1 and 1.7 too low (MgO), and seven faces' affinities 0.3 and 0.4 eV off on average, and up to 0.9 and 1.2; the surface energy is untested."}, "notes": ["The cut leaves half of one plane on each side, and a face that ends in a whole plane can have very different values.", "The cut breaks 14.2 Cu–Se (2.38 Å) bonds per nm², for the two new faces together.", "The slab is bare and stoichiometric. A learned potential (PET-OMat) chose its cut and starting positions, from which r²SCAN relaxed it, with its middle held. A reconstruction may have been missed.", "The remaining notes are on the crystal's structure and ground state.", "Another structure of this formula, one from our own calculations in space group I-4, lies 34 meV per atom below the crystal.", "r²SCAN puts Cu's and Ag's filled d levels too high, so such a compound's gap is typically 0.6 to 1.1 eV too narrow, and can close."], "caution": "Some of these results are doubtful; see the notes after them.", "structure": {"cell": {"a": 5.312, "c": 11.176}, "sites": [["Cu", "4d", 0, 0.5, 0.25], ["Be", "2a", 0, 0, 0], ["Si", "2b", 0, 0, 0.5], ["Se", "8i", 0.247, 0.247, 0.1187]], "relaxed_in": "r²SCAN", "starting_structure": "a calculated one, made by putting other elements into a structure from the Materials Project or the Crystallography Open Database and relaxing it with the learned potential PET-OMat", "slab": {"atoms": 32, "thickness_A": 22.4, "surface_cell": {"a": 5.31, "b": 5.31, "gamma": 90.0}}}, "values": {"surface_energy_J_per_m2": 0.51, "ionisation_energy_eV": 4.4, "electron_affinity_eV": 3.41, "ionisation_energy_hse06_eV": 4.87, "electron_affinity_hse06_eV": 3.16, "gap_at_face_eV": 1.0, "tensile_surface_stress_averaged_over_directions_N_per_m": -0.5, "outer_atoms_move_out_from_slab_middle_A": {"Cu": -1.01}}, "ground_state": {"method": "r²SCAN", "program": "dft", "energy_above_hull_meV_per_atom": 37, "magnetic_order": "none"}, "notes_on_the_results": {"notes": ["Relaxing moves Cu atoms by up to 1.0 Å, so the values are of a face that has rearranged, and may no longer end as it was cut."]}, "run_times": {"this_property": ["The learned potential PET-OMat, first guess at the structure, which DFT may not use (8 atoms): 10 s on 4 vCPUs (AMD EPYC).", "The learned potential PET-OMat, screening and relaxations of candidate slabs, 3 runs (at most 128 atoms): from 45 s (1 face) to 3.9 min (13 faces) on 16 vCPUs, summing to 5.7 min.", "r²SCAN relaxation in a fixed cell, 7 runs (cell with vacuum): from 20 s (32 atoms, 16 k-points, 2 steps) to 1.9 min (80 atoms, 8 k-points, 7 steps) on 16 vCPUs (AMD EPYC), summing to 8.5 min.", "r²SCAN single point, 8 runs (cell with vacuum): from 18 s (48 atoms, 4 k-points) to 73 s (72 atoms, 12 k-points) on 16 vCPUs (AMD EPYC), summing to 5.9 min.", "r²SCAN single point, 5 runs: from 20 s (24 atoms, 9 k-points, cell with vacuum) to 41 s (32 atoms, 16 k-points, cell with vacuum) on 4 vCPUs (AMD EPYC), summing to 2.6 min.", "r²SCAN single point, 3 runs: from 6 s (8 atoms, 80 k-points) to 37 s (8 atoms, 216 k-points) on 4 vCPUs, summing to 66 s.", "r²SCAN single point (48 atoms, 6 k-points, cell with vacuum): 54 s on 16 vCPUs (Intel Xeon).", "r²SCAN single point with band energies, 4 runs (cell with vacuum): from 40 s (32 atoms, 16 k-points, bands at 28 k-points) to 3.4 min (80 atoms, 8 k-points, bands at 18 k-points) on 16 vCPUs (AMD EPYC), summing to 9.9 min.", "r²SCAN single point with band energies, 2 runs (8 atoms, bands at 1 k-point): 8 s (75 k-points) and 9 s (5×5×5 k-mesh) on 4 vCPUs (AMD EPYC).", "HSE06 single point with band energies (8 atoms, 5×5×5 k-mesh, bands at 5 k-points): 23 s on 16 vCPUs (AMD EPYC).", "HSE06 single point, 4 runs (cell with vacuum): from 33 s (24 atoms, 9 k-points) to 6.2 min (48 atoms, 8 k-points) on 16 vCPUs (AMD EPYC), summing to 9.6 min.", "r²SCAN relaxation in a fixed cell (48 atoms, 6 k-points, cell with vacuum, 5 steps): 52 s on 16 vCPUs (AMD EPYC).", "Together these used 11 vCPU-hours.", "These runs were for 4 cuts of its faces together."]}}